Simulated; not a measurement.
{"formula": "C18H15ClN2", "space_group": "P-1", "property": "band gap", "method": {"name": "HSE06, without phonons or spin–orbit coupling, but for the values that name the coupling", "program": "dft", "known_error": ""}, "notes": ["HSE06's band edges were sought on its k-mesh, at points where the ground state's bands lie at or near their edges, and where its own levels pointed to a narrower gap. So a place that symmetry doesn't fix is usually taken from those bands, and is only rough.", "Coordinates of k are in the reciprocal axes of the conventional cell."], "structure": {"cell": {"a": 7.3, "b": 9.304, "c": 11.226, "alpha": 79.07, "beta": 75.08, "gamma": 76.96}, "sites": [["C", "2i", 0.0798, 0.2923, 0.4575], ["C", "2i", 0.1018, 0.1679, 0.5465], ["C", "2i", 0.2375, 0.8905, 0.6926], ["C", "2i", 0.2381, 0.7677, 0.795], ["C", "2i", 0.2128, 0.3822, 0.8315], ["C", "2i", 0.2263, 0.5207, 0.8593], ["C", "2i", 0.2567, 0.7875, 0.9126], ["C", "2i", 0.2202, 0.3809, 0.4196], ["C", "2i", 0.2605, 0.67, 0.0069], ["C", "2i", 0.2241, 0.2572, 0.9182], ["C", "2i", 0.2481, 0.529, 0.9806], ["C", "2i", 0.2615, 0.1309, 0.6015], ["C", "2i", 0.2756, 0.6901, 0.1325], ["C", "2i", 0.2575, 0.3983, 0.0676], ["C", "2i", 0.2476, 0.2631, 0.0383], ["C", "2i", 0.2647, 0.1241, 0.1304], ["C", "2i", 0.3823, 0.3451, 0.4703], ["C", "2i", 0.4003, 0.2226, 0.5614], ["H", "2i", 0.0083, 0.9005, 0.4212], ["H", "2i", 0.0468, 0.6787, 0.5822], ["H", "2i", 0.1416, 0.6764, 0.2013], ["H", "2i", 0.1522, 0.0615, 0.1353], ["H", "2i", 0.2051, 0.8667, 0.6091], ["H", "2i", 0.1958, 0.3785, 0.7391], ["H", "2i", 0.2026, 0.4801, 0.3523], ["H", "2i", 0.2683, 0.8969, 0.9265], ["H", "2i", 0.2165, 0.1517, 0.8934], ["H", "2i", 0.3024, 0.8009, 0.1314], ["H", "2i", 0.2745, 0.403, 0.1598], ["H", "2i", 0.2545, 0.1485, 0.2234], ["H", "2i", 0.3927, 0.609, 0.1644], ["H", "2i", 0.4038, 0.05, 0.1037], ["H", "2i", 0.495, 0.411, 0.4392], ["N", "2i", 0.2199, 0.6395, 0.7685], ["N", "2i", 0.2771, 0.0153, 0.6992], ["Cl", "2i", 0.4006, 0.8179, 0.3725]], "relaxed_in": "r²SCAN+rVV10", "starting_structure": "a measured one from the Crystallography Open Database"}, "values": {"band_gap_eV": 3.16, "gap_type": "indirect, but nearly direct", "valence_top_at": "zone-boundary point k = (0.5, 0, 0)", "conduction_bottom_at": "near k = (0.32, −0.19, 0.21)", "least_direct_gap_eV": 3.19, "least_direct_gap_at": "near k = (0.22, −0.2, 0.02)", "band_gap_with_spin_orbit_eV": 3.16}, "ground_state": {"method": "r²SCAN+rVV10", "program": "dft", "energy_above_hull_meV_per_atom": 214, "band_gap_eV": 2.47, "magnetic_order": "none"}, "notes_on_the_results": {"notes": ["At their nearest, the two edges' k-points lie 0.26 Å⁻¹ apart.", "Spin–orbit coupling doesn't change the gap in r²SCAN on this structure, and so is taken not to change HSE06's.", "The remaining notes are on the crystal's structure and ground state.", "Its volume ends 7% smaller than in the measured structure from which it began. The calculation leaves out thermal and zero-point expansion."]}, "run_times": {"this_property": ["HSE06 single point with band energies (72 atoms, 12 k-points, bands at 8 k-points): 82 s on 32 vCPUs (Intel Xeon).", "r²SCAN single point, 2 runs (72 atoms): 17 s (18 k-points) and 39 s (60 k-points) on 16 vCPUs (Intel Xeon).", "r²SCAN single point with band energies, 3 runs (72 atoms, 18 k-points): from 26 s (bands at 15 k-points) to 57 s (bands at 96 k-points) on 16 vCPUs (Intel Xeon), summing to 1.9 min.", "r²SCAN+SOC single point with band energies (72 atoms, 18 k-points, with a search for the band edges over many further k-points): 87 s on 16 vCPUs (Intel Xeon).", "Together these used 1.9 vCPU-hours.", "Of these, the runs added for a study of the band edges with spin–orbit coupling (methods run: r²SCAN, r²SCAN+SOC) used 68 vCPU-minutes.", "A calculation may also rest on runs that weren't added for it."]}}